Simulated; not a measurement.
{"material": "amorphous Hf₀.₇Al₀.₃O₁.₃₅N₀.₃₄ on InP", "family": "amorphous insulators on silicon, germanium and other cubic channels", "design": {"channel": "InP", "host": "Hf", "guest": "Al", "share": 0.3, "nitrogen": 0.2}, "what": "one cell of amorphous Hf₀.₇Al₀.₃O₁.₃₅N₀.₃₄", "formula": "Al12Hf28N14O53", "method": "Quenched from the melt with the learned potential PET-MAD, which also gave the vibrations, and relaxed with its cell in r²SCAN (our DFT code). The gap with vibrations is from one snapshot, so its difference from the gap at rest is noisy. A gap is at Γ. It passes over one filled level for every 20 anions, and up to as many empty ones that are spread over fewer than ten atoms. The optical permittivity is from r²SCAN in VASP.", "check_against_measurements": {"summary": "This method failed its check, against internal photoemission from one group on 12 channels and photoemission from seven groups on silicon. Between channels, a change in the insulator's conduction edge over the channel's valence edge was 0.68 eV off (root mean square), where 0.5 was allowed and predicting no change gives 0.70. A change of insulator was 0.69 eV off for electrons, against 0.64, and 0.87 for holes, against 0.92. Without silica, both were about twice as far off as predicting no change. Against internal photoemission, the conduction edges of insulators other than silica lay 0.5 eV too low on silicon, on average, and 0.5 eV too high on germanium. Barriers for holes were 0.7 eV too high on average, and Al₂O₃'s and HfO₂'s on silicon 0.9 to 2.3 eV too high. Nine of the alloy channels weren't compared, SiGe among them. The channel's gap, which the barrier for electrons subtracts, is unchecked, as are the density, the permittivity and the bonds.", "properties": {}}, "caveats": ["By our own rule, a cell is partly crystallised if its cations' strongest Bragg peak is over half a perfect crystal's. Glassy ones have 0.15 to 0.4 of it, and some lie between.", "The hybrid's gaps of these glasses can miss those of real films by about 2 eV either way. Silica's is 9.9 eV against a measured 8.9 (Afanas'ev and Stesmans, 2000)."], "quench_ps": 13.8, "partly_crystallised": false, "density_g_cm3": 8.001, "optical_permittivity_zz": 4.472, "gap_ev": {"r2scan": 3.586, "hse06": 4.442, "dielectric_dependent_pbe0": 4.977, "dielectric_dependent_pbe0_with_vibrations": 4.926}, "cations": {"Al": {"anions_around": 4.5, "median_bond_angstrom": 1.825}, "Hf": {"anions_around": 6.321, "median_bond_angstrom": 2.136}}, "largest_force_left_ev_angstrom": 0.028, "structure_from_learned_potential": {"lattice_angstrom": [[10.983, 0.0, 0.0], [0.0, 10.983, 0.0], [0.0, 0.0, 10.983]], "sites_fractional": [["O", 0.1853, 0.5799, 0.6778], ["Hf", 0.119, 0.2976, 0.2471], ["O", 0.3332, 0.3421, 0.5852], ["O", 0.2215, 0.2267, 0.3854], ["Al", 0.9906, 0.4019, 0.0014], ["Al", 0.0722, 0.1012, 0.0657], ["Al", 0.2515, 0.4971, 0.0917], ["Hf", 0.3404, 0.3811, 0.4004], ["Hf", 0.621, 0.6873, 0.7252], ["Hf", 0.0089, 0.2836, 0.7535], ["N", 0.5561, 0.2473, 0.6093], ["O", 0.6448, 0.4861, 0.237], ["O", 0.5091, 0.0055, 0.3188], ["O", 0.7533, 0.5702, 0.4575], ["O", 0.1188, 0.0977, 0.2247], ["O", 0.9142, 0.0757, 0.0174], ["O", 0.4596, 0.8929, 0.091], ["Hf", 0.6991, 0.2247, 0.9565], ["O", 0.3704, 0.0535, 0.8406], ["O", 0.3339, 0.8071, 0.4524], ["O", 0.5039, 0.462, 0.466], ["O", 0.9993, 0.635, 0.4879], ["O", 0.1108, 0.6965, 0.2483], ["Hf", 0.5851, 0.8588, 0.2281], ["O", 0.9816, 0.73, 0.9829], ["N", 0.4279, 0.0391, 0.5434], ["O", 0.0663, 0.264, 0.0691], ["O", 0.5253, 0.7107, 0.5663], ["O", 0.0829, 0.4169, 0.8598], ["N", 0.7494, 0.2507, 0.4033], ["O", 0.2802, 0.7923, 0.9385], ["O", 0.8248, 0.8934, 0.8811], ["Hf", 0.2885, 0.7096, 0.3048], ["Hf", 0.9102, 0.7352, 0.7981], ["Hf", 0.3345, 0.6621, 0.5946], ["Hf", 0.0509, 0.9436, 0.3097], ["O", 0.4429, 0.2383, 0.336], ["N", 0.0393, 0.867, 0.7486], ["O", 0.6081, 0.8902, 0.7218], ["Hf", 0.904, 0.3179, 0.4905], ["O", 0.3348, 0.1218, 0.1359], ["Hf", 0.7782, 0.4528, 0.7831], ["Hf", 0.2302, 0.9209, 0.8206], ["O", 0.93, 0.9144, 0.4674], ["N", 0.826, 0.3141, 0.661], ["O", 0.7266, 0.1207, 0.7921], ["O", 0.4756, 0.7026, 0.2706], ["Hf", 0.4527, 0.7145, 0.0214], ["Al", 0.9687, 0.9855, 0.8819], ["N", 0.653, 0.4012, 0.9147], ["Hf", 0.577, 0.1725, 0.44], ["Hf", 0.5709, 0.9094, 0.5416], ["Al", 0.2957, 0.9341, 0.5493], ["N", 0.1244, 0.9798, 0.9655], ["O", 0.2305, 0.8871, 0.2327], ["Hf", 0.595, 0.5938, 0.3833], ["Hf", 0.0412, 0.9977, 0.6121], ["O", 0.6601, 0.8044, 0.3995], ["Hf", 0.3245, 0.0851, 0.3044], ["O", 0.9344, 0.5637, 0.7323], ["O", 0.3104, 0.4371, 0.9536], ["Hf", 0.3675, 0.1779, 0.6795], ["Hf", 0.8345, 0.7867, 0.1036], ["O", 0.199, 0.2515, 0.7495], ["N", 0.8644, 0.7075, 0.2657], ["O", 0.6234, 0.0341, 0.9678], ["Hf", 0.9813, 0.5626, 0.2333], ["Al", 0.6883, 0.9708, 0.8355], ["O", 0.7422, 0.9372, 0.1684], ["O", 0.3041, 0.8241, 0.675], ["Al", 0.0435, 0.5485, 0.6131], ["O", 0.9828, 0.1001, 0.7629], ["N", 0.6516, 0.7261, 0.0896], ["O", 0.2151, 0.0376, 0.6622], ["Hf", 0.8463, 0.7266, 0.4561], ["Al", 0.8212, 0.0748, 0.1514], ["Hf", 0.4464, 0.0656, 0.006], ["Al", 0.4767, 0.3889, 0.9417], ["Al", 0.7092, 0.1896, 0.6505], ["Hf", 0.1423, 0.8001, 0.0703], ["O", 0.96, 0.1455, 0.517], ["O", 0.5107, 0.2383, 0.0013], ["N", 0.8581, 0.4805, 0.1012], ["O", 0.2905, 0.6562, 0.1132], ["Al", 0.8362, 0.0658, 0.4382], ["O", 0.1639, 0.9733, 0.4564], ["N", 0.9658, 0.3885, 0.3186], ["Hf", 0.7784, 0.3568, 0.2415], ["N", 0.7006, 0.0451, 0.5321], ["N", 0.2593, 0.4162, 0.2357], ["O", 0.8828, 0.3209, 0.8964], ["O", 0.6365, 0.5044, 0.6807], ["Al", 0.5009, 0.4096, 0.6373], ["O", 0.496, 0.53, 0.0362], ["O", 0.2895, 0.5748, 0.4349], ["O", 0.0893, 0.5049, 0.0868], ["O", 0.4297, 0.3291, 0.7909], ["Hf", 0.6828, 0.5447, 0.0483], ["O", 0.0481, 0.3882, 0.5949], ["O", 0.4085, 0.5359, 0.7011], ["Hf", 0.2573, 0.4259, 0.7754], ["O", 0.5055, 0.7168, 0.8551], ["O", 0.8997, 0.0628, 0.2913], ["O", 0.7529, 0.6307, 0.8672], ["O", 0.993, 0.8897, 0.1486], ["O", 0.7919, 0.75, 0.649], ["N", 0.7455, 0.2179, 0.1331]]}, "structure_after_r2scan": {"lattice_angstrom": [[11.085, -0.121, -0.017], [-0.121, 10.819, -0.119], [-0.017, -0.119, 11.018]], "sites_fractional": [["O", 0.1878, 0.5786, 0.6716], ["Hf", 0.1138, 0.311, 0.2367], ["O", 0.3348, 0.3469, 0.589], ["O", 0.2002, 0.2389, 0.3847], ["Al", 0.994, 0.4149, 0.0024], ["Al", 0.0711, 0.1064, 0.0598], ["Al", 0.2522, 0.4981, 0.0937], ["Hf", 0.3364, 0.3748, 0.4], ["Hf", 0.614, 0.6901, 0.7274], ["Hf", 0.0079, 0.291, 0.7581], ["N", 0.5546, 0.2464, 0.6144], ["O", 0.6286, 0.4706, 0.2226], ["O", 0.5576, 0.9956, 0.345], ["O", 0.76, 0.5531, 0.4151], ["O", 0.1137, 0.1128, 0.2155], ["O", 0.9159, 0.0768, 0.0144], ["O", 0.4705, 0.8953, 0.1051], ["Hf", 0.7005, 0.2215, 0.9611], ["O", 0.3705, 0.0603, 0.8393], ["O", 0.3462, 0.8137, 0.4448], ["O", 0.5033, 0.4595, 0.4621], ["O", 0.9911, 0.6216, 0.4814], ["O", 0.1137, 0.7069, 0.2674], ["Hf", 0.6006, 0.8577, 0.2292], ["O", 0.9919, 0.7286, 0.9767], ["N", 0.427, 0.0369, 0.5482], ["O", 0.0651, 0.2713, 0.0579], ["O", 0.5218, 0.7144, 0.5696], ["O", 0.0859, 0.4328, 0.8641], ["N", 0.7423, 0.2616, 0.4018], ["O", 0.2939, 0.8119, 0.9388], ["O", 0.8253, 0.8927, 0.8757], ["Hf", 0.2954, 0.7116, 0.3019], ["Hf", 0.9122, 0.7334, 0.8006], ["Hf", 0.3373, 0.6613, 0.5902], ["Hf", 0.0274, 0.8875, 0.3129], ["O", 0.4244, 0.2183, 0.3492], ["N", 0.0376, 0.8684, 0.7467], ["O", 0.6115, 0.8903, 0.7166], ["Hf", 0.9025, 0.3104, 0.4907], ["O", 0.3362, 0.1122, 0.1371], ["Hf", 0.7743, 0.4537, 0.7805], ["Hf", 0.2328, 0.9273, 0.8139], ["O", 0.9213, 0.9006, 0.4843], ["N", 0.8272, 0.3126, 0.6621], ["O", 0.7296, 0.1225, 0.7963], ["O", 0.4762, 0.696, 0.2603], ["Hf", 0.4547, 0.7177, 0.0278], ["Al", 0.9682, 0.9875, 0.8773], ["N", 0.6515, 0.3963, 0.913], ["Hf", 0.576, 0.1715, 0.4379], ["Hf", 0.5658, 0.9104, 0.5327], ["Al", 0.2913, 0.9349, 0.543], ["N", 0.1256, 0.9839, 0.9577], ["O", 0.2282, 0.894, 0.2271], ["Hf", 0.5918, 0.5842, 0.3652], ["Hf", 0.041, 0.9984, 0.6112], ["O", 0.6627, 0.7808, 0.399], ["Hf", 0.2789, 0.0841, 0.2972], ["O", 0.9347, 0.5622, 0.7265], ["O", 0.3082, 0.4335, 0.9575], ["Hf", 0.3706, 0.1796, 0.6789], ["Hf", 0.8435, 0.7744, 0.1029], ["O", 0.1953, 0.2579, 0.7515], ["N", 0.8883, 0.7435, 0.2817], ["O", 0.6204, 0.0319, 0.9652], ["Hf", 0.9805, 0.571, 0.2581], ["Al", 0.6895, 0.9694, 0.8343], ["O", 0.7495, 0.9314, 0.152], ["O", 0.2894, 0.8223, 0.6651], ["Al", 0.0448, 0.5458, 0.6103], ["O", 0.9841, 0.1044, 0.7632], ["N", 0.6589, 0.7196, 0.098], ["O", 0.2151, 0.041, 0.6559], ["Hf", 0.8345, 0.7175, 0.4691], ["Al", 0.8317, 0.0713, 0.1547], ["Hf", 0.4462, 0.0626, 0.0065], ["Al", 0.4748, 0.386, 0.9438], ["Al", 0.7061, 0.1868, 0.6541], ["Hf", 0.1501, 0.816, 0.0617], ["O", 0.9539, 0.1383, 0.5183], ["O", 0.5113, 0.2367, 0.0068], ["N", 0.8572, 0.5173, 0.1166], ["O", 0.2831, 0.6629, 0.1073], ["Al", 0.8362, 0.0446, 0.446], ["O", 0.1541, 0.9608, 0.4496], ["N", 0.9628, 0.3878, 0.3203], ["Hf", 0.7759, 0.3616, 0.2491], ["N", 0.701, 0.0487, 0.5383], ["N", 0.2706, 0.4171, 0.2339], ["O", 0.8832, 0.3361, 0.9006], ["O", 0.6382, 0.5052, 0.6756], ["Al", 0.5008, 0.4114, 0.6359], ["O", 0.493, 0.5334, 0.0314], ["O", 0.2899, 0.5774, 0.4301], ["O", 0.0896, 0.4993, 0.1125], ["O", 0.4284, 0.3349, 0.793], ["Hf", 0.6807, 0.5405, 0.047], ["O", 0.0468, 0.3838, 0.5952], ["O", 0.4148, 0.5457, 0.7043], ["Hf", 0.2592, 0.4302, 0.7775], ["O", 0.5155, 0.7315, 0.8669], ["O", 0.8958, 0.0381, 0.2992], ["O", 0.7543, 0.6309, 0.8704], ["O", 0.9984, 0.8968, 0.1372], ["O", 0.7868, 0.7372, 0.6497], ["N", 0.7596, 0.2192, 0.1349]]}, "run_times": ["r²SCAN and HSE06 on the channel's crystal in our DFT code (8 atoms): 28 s on 16 vCPUs (AMD EPYC).", "melt, quench and vibrations of the glass with PET-MAD, 6 runs (107 atoms): 1,385 to 3,462 s each on 4 vCPUs (AMD EPYC, Intel Xeon).", "r²SCAN relaxation of the glass in our DFT code, 6 runs (107 atoms): 176 to 462 s each on 16 vCPUs (AMD EPYC, Intel Xeon).", "levels of the glass in our DFT code, once with HSE06 and twice with dielectric-dependent PBE0, 6 runs (107 atoms): 370 to 725 s each on 16 vCPUs (AMD EPYC, Intel Xeon).", "melt and quench of the insulator on the channel with PET-MAD, 10 runs (249 atoms): 1,075 to 2,695 s each on 16 vCPUs (AMD EPYC, Intel Xeon).", "r²SCAN relaxation of the stack in our DFT code, 10 runs (249 atoms): 349 to 928 s each on 16 vCPUs (AMD EPYC, Intel Xeon)."]}